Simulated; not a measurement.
{"formula": "HgZn2Se3", "space_group": "Cc", "property": "point defect", "of": {"defect": "interstitial H"}, "method": {"name": "DD-RSH-CAM supercell at one k-point, with the atoms held where r²SCAN+rVV10 left them after a search in PBEsol, and corrected for its size", "program": "VASP 6.6.1, with our DFT code for the band gap and the permittivities, and pydefect 0.10.1 for the correction", "known_error": "Hydrogen's levels were 0.13 eV from measured ones on average in eight semiconductors."}, "notes": ["Charges from +1 to −1 were calculated, in a supercell of 48 atoms whose images lie 10.8 Å apart. There, at one mean-value k-point, away from Γ, VASP relaxed eleven defect structures with PBEsol, and then, with r²SCAN+rVV10, the best at each charge that the defect held. A relaxation stops, often at its first step in the second functional, once it is predicted to gain under 4 meV more in the first or 8 meV in the second, and that gain is counted. One that runs out of steps may have up to 50 meV left. The size correction (after Kumagai and Oba) uses a static permittivity of 12.6 to 13.4 by axis.", "VASP then ran DD-RSH-CAM on four of the defect's structures and on the perfect cell, with the atoms held. Those are the states that were stable in r²SCAN or might become so, and the hybrid hasn't tested any other charge. The valence-band top is the perfect cell's highest level, moved by r²SCAN's step from its k-point to the true top, and the gap of 1.9 eV is DD-RSH-CAM's by our DFT code. These values leave out spin–orbit coupling, which narrows the ground state's gap by 0.11 eV. DD-RSH-CAM's share of exact exchange falls from 100% at short range to 13% at long range, which is the inverse of the crystal's electronic permittivity, and is half way between at 0.4 Å.", "Only its likeliest places were calculated, so a lower one may have been missed. Only the nearest neighbours are listed, so longer bonds may be left out.", "A shallow level's depth isn't the hybrid's own, since the model takes its mass and permittivity from the study in r²SCAN.", "The remaining notes are on the crystal's structure and ground state.", "Without spin–orbit coupling, a narrow gap in r²SCAN+rVV10 of a compound of Sb, Te, Hg or Tl can be too wide as well as too narrow.", "With spin–orbit coupling a gap in r²SCAN+rVV10 is usually too narrow, so it needn't be nearer the real one than the gap without."], "structure": {"cell": {"a": 7.094, "b": 12.335, "c": 7.073, "beta": 109.09}, "sites": [["Hg", "4a", 0, 0.0873, 0], ["Zn", "4a", 0.0025, 0.417, 0.0037], ["Zn", "4a", 0.0034, 0.2545, 0.5056], ["Se", "4a", 0.1055, 0.4184, 0.3698], ["Se", "4a", 0.1379, 0.2629, 0.8726], ["Se", "4a", 0.1405, 0.0947, 0.3961]], "relaxed_in": "r²SCAN+rVV10", "starting_structure": "a calculated one from the Alexandria database"}, "values": {"host_band_gap_eV": 1.88, "stable_charges": [1, 0], "transition_levels": [{"charges": "+1/0", "above_valence_band_eV": 1.88, "below_conduction_band_eV": 0.0, "kind": "shallow donor"}]}, "ground_state": {"method": "r²SCAN+rVV10", "program": "our DFT code", "energy_above_hull_meV_per_atom": 15, "magnetic_order": "none"}, "notes_on_the_results": {"notes": ["As the Fermi level rises through the gap, the defect's charge goes from +1 to 0. (+1/0) is shallow: no deeper state of its electron was found, and a hydrogen-like model with a calculated band mass of 0.099 free-electron masses binds it by under 0.01 eV. No negative state was found to be stable in the gap (though the crossing (+1/−1) lies only 0.09 eV inside the conduction band).", "Counting from the valence-band top, the study from r²SCAN+rVV10's energies, in HSE06's gap of 1.4 eV, has (+1/0) shallow, under 0.01 eV from the conduction-band bottom by a hydrogen-like model.", "At a charge of +1, it has 1 Se at 1.49 Å."]}, "run_times": {"this_property": ["Our DFT code, r²SCAN DFPT permittivity and Born charges with their ground state (12 atoms, 100 k-points, further k-points of its own for the field's response): 8 s on one H100 GPU.", "Our DFT code, RPA@r²SCAN dielectric matrix at one q-point with its ground state (12 atoms, 3 k-points, 1,220 empty bands, 150 eV screening cutoff): 30 s on 16 vCPUs (AMD EPYC).", "Our DFT code, DD-RSH-CAM single point (12 atoms, 4×4×4 k-mesh): 4.8 min on 16 vCPUs (AMD EPYC).", "Our DFT code, r²SCAN single point, 2 runs (12 atoms): 14 s (36 k-points) and 34 s (135 k-points) on 4 vCPUs (AMD EPYC).", "Our DFT code, r²SCAN single point with band energies (12 atoms, 100 k-points, bands at 150 k-points): 22 s on 16 vCPUs (AMD EPYC).", "Our DFT code, r²SCAN single point with band energies, 2 runs (12 atoms): 22 s (4×4×4 k-mesh, bands at 4 k-points) and 26 s (100 k-points, bands at 5 k-points) on 4 vCPUs (AMD EPYC).", "Our DFT code, HSE06 single point (12 atoms, 4×4×4 k-mesh): 2.6 min on 16 vCPUs (AMD EPYC).", "Our DFT code, r²SCAN DFPT Γ-point phonons, permittivity and Born charges with their ground state (12 atoms, 100 k-points, further k-points of its own for the field's response): 3.1 min on 16 vCPUs (AMD EPYC).", "pydefect, finite-size charge corrections, 17 runs: 2 to 4 s each on 4 vCPUs, summing to 40 s.", "Its runs, timed or not, include those on the perfect crystal, and the semilocal search for the defect's structures."]}}